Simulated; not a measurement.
{"formula": "Tl5Os2Br12", "space_group": "P-1", "property": "magnetic ordering temperature, exchange couplings and magnons", "method": {"name": "r²SCAN linear response, with a classical Monte Carlo", "program": "The DFT code and UppASD 6.0.2"}, "notes": ["These values belong to the calculated collinear order, which may well not be the real one, and another order would have others.", "The spins are turned slightly, with all the electrons free to relax, and the energy is mapped on E = −Σ J e·e over pairs of unit vectors, so a positive J favours parallel spins.", "The model leaves out anisotropy, which can hold a collinear order against a small gain.", "The Curie–Weiss temperature is much rougher than an ordering temperature, and can have the wrong sign where couplings compete.", "A coupling's neighbours are the number of such pairs that an atom of its first site has, on average.", "An element's sites are numbered as they come in the structure.", "The values leave out spin–orbit coupling.", "The remaining notes are on the crystal's structure and ground state.", "Without a U, r²SCAN+rVV10 can turn an insulating oxide or halide with moments into a metal.", "r²SCAN+rVV10 can give a metal moments that are too large, or that the real one lacks, and can choose the wrong order."], "caution": "Some of these results are doubtful; see the notes after them.", "structure": {"cell": {"a": 7.548, "b": 8.417, "c": 11.328, "alpha": 100.5, "beta": 103.59, "gamma": 106.49}, "sites": [["Tl", "1a", 0, 0, 0], ["Tl", "2i", 0.281, 0.6111, 0.6686], ["Tl", "2i", 0.2973, 0.6179, 0.0915], ["Os", "2i", 0.381, 0.0489, 0.5128], ["Br", "2i", 0.0356, 0.6525, 0.8477], ["Br", "2i", 0.0828, 0.7962, 0.4278], ["Br", "2i", 0.2661, 0.1283, 0.3196], ["Br", "2i", 0.3581, 0.026, 0.7213], ["Br", "2i", 0.4153, 0.2926, 0.0615], ["Br", "2i", 0.4478, 0.6443, 0.3922]], "relaxed_in": "r²SCAN+rVV10", "starting_structure": "a calculated one from the Alexandria database"}, "values": {"curie_temperature_K": null, "mean_field_temperature_K": null, "curie_weiss_temperature_K": 9.3, "model_keeps_the_order": false, "magnon_bandwidth_meV": null, "mean_spins_with_what_they_induce_μB": {"Tl3": 0.08, "Os": 0.1, "Br1": 0.05}, "chief_couplings": [{"pair": "Os–Os", "distance_Å": 2.23, "neighbours": 1, "J_meV": 0.2}, {"pair": "Os–Os", "distance_Å": 12.05, "neighbours": 2, "J_meV": -0.04}, {"pair": "Os–Os", "distance_Å": 12.05, "neighbours": 2, "J_meV": 0.0}, {"pair": "Tl3–Br1", "distance_Å": 3.11, "neighbours": 1, "J_meV": 1.33}, {"pair": "Tl3–Br1", "distance_Å": 3.18, "neighbours": 1, "J_meV": 0.82}, {"pair": "Tl3–Tl3", "distance_Å": 4.18, "neighbours": 1, "J_meV": -0.38}, {"pair": "Tl3–Os", "distance_Å": 4.5, "neighbours": 1, "J_meV": 1.47}, {"pair": "Tl3–Os", "distance_Å": 5.23, "neighbours": 1, "J_meV": 0.48}, {"pair": "Br1–Br1", "distance_Å": 4.7, "neighbours": 1, "J_meV": 0.46}, {"pair": "Os–Br1", "distance_Å": 6.95, "neighbours": 1, "J_meV": 0.05}, {"pair": "Os–Br1", "distance_Å": 7.09, "neighbours": 1, "J_meV": 0.46}]}, "ground_state": {"method": "r²SCAN+rVV10", "program": "dft", "energy_above_hull_meV_per_atom": 114, "magnetic_order": "ferromagnetic", "kind_of_order_is_decided_in_this_method": false}, "notes_on_the_results": {"notes": ["No d or f shell in it has a moment of over 0.25 μB, so the model takes the atoms with the largest moments for its spins. Such moments needn't act as rigid spins, so its temperatures may be far off.", "An oxide or a halide without a gap is often a false metal, whose couplings can be far from the real crystal's.", "In this calculation it is a metal.", "All of one atom's couplings add up to: Tl3 +3.05, Os +2.19, Br1 +3.38 meV. The model fades them out between 12 and 24 Å, and each sum is of the faded ones, though the chief couplings are given whole.", "Cooled in UppASD, the model ends in another collinear order, 0.08 meV per spin below this order. That gain is 5.0% of the cooled state's energy. In that state the Os–Br1 pairs at 6.05 Å that are parallel in this order have a mean cosine of −0.99, and the Os–Br1 pairs at 6.95 Å that are parallel in this order have a mean cosine of −0.99.", "In a classical Monte Carlo (UppASD) the cooled state orders at 2.9 K, against 12 K in mean field. Since that state isn't the collinear order that was calculated, neither of its temperatures is given as a value. In one direction the order has next to no stiffness, so the Monte Carlo's figure depends much on the shape of the sample that was simulated, and isn't given as a value.", "The response is on a k-mesh of 144 points, with a smearing of 0.1 eV.", "A metal's distant couplings converge slowly. In our test on 142 metals of up to 16 atoms, by the force theorem, a k-mesh 1.5 times as fine, with the couplings faded out by 36 Å, changed the mean-field temperature by a median 1%. It changed those stiffnesses and magnon speeds that we would give as values by a median 3%, and one in ten by over 14%, and it reversed the order's stability against small turns in 9 of the metals.", "The remaining notes are on the crystal's structure and ground state.", "The crystal's relaxation moved far from the starting structure.", "Started from a learned potential's guess instead, DFT relaxes the crystal into another form, with space group P-1 and 32.23 Å³ per atom, which is 20 meV per atom lower, and which the energy above the hull doesn't count.", "The magnetic order is undecided, since a rougher run with opposed spins, which are slight within the atomic spheres, ended near or below parallel spins and wasn't followed up."]}, "run_times": {"this_property": ["r²SCAN single point (19 atoms, 36 k-points, spin-polarised, light settings): 14 s on 16 vCPUs (Intel Xeon).", "r²SCAN single point with exchange couplings (19 atoms, 144 k-points, spin-polarised): 24 min on 16 vCPUs (Intel Xeon).", "UppASD, classical Heisenberg Monte Carlo temperature scan with the model's ground state (6 spins and 1,604 couplings per cell, supercells of some thousands of spins): 2.7 min on 2 vCPUs (Intel Xeon).", "Together these used 6.5 vCPU-hours."]}}